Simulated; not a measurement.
{"formula": "SbF5", "space_group": "C2/c", "property": "orbital make-up of the electronic states", "method": {"name": "r²SCAN+rVV10, with Löwdin's projections of the states", "program": "our DFT code", "known_error": "In our tests on 61 crystals, our DFT code and VASP agreed within 0.05 eV on a centre and 1 point on a share nine times in ten, but another choice of orbitals often changes a share by 10 to 60% of itself, and typically moves a centre by 0.1 eV, or by 0.3 for an early metal's d and 0.7 for a metal's p."}, "notes": ["Our DFT code projects the states on free atoms' orbitals, made orthogonal by Löwdin's method, and our own script averages over energy, so counts and shares are approximate.", "A shell's centre is the mean energy of the middle 80% of its filled states, over all its element's atoms, and its marks are the means around their 10% and 90% points. Its count includes its share of the bonds, so a formally empty shell has one too.", "What a shell has below the lowest energy that is counted, as in the 2s bands of N, O and F, is left out, so its count can be short.", "Energies are from the valence-band top, and states are counted down to −12 eV, or −17 for Sb 5s. A shell may have gaps between its marks, so its centre is a mean and needn't be a level. Weight in a distant band can pull a mark far out, and the centre too.", "The shares of the highest filled and the lowest empty state are means over any states that are degenerate with them. Those within 0.3 eV can differ, since a flatter band nearby can outweigh that state.", "The rest of the states lies in shells that aren't named, such as most elements' outer s, or in no orbital, as between the atoms.", "These states are calculated without spin–orbit coupling, which would split Sb 5p.", "The remaining notes are on the crystal's structure and ground state.", "The gap of a halide in r²SCAN+rVV10 is typically 25 to 35% too narrow, by our tests."], "caution": "The crystal's structure or ground state is in some doubt; see the notes after the results.", "structure": {"cell": {"a": 9.496, "b": 4.891, "c": 7.557, "beta": 113.87}, "sites": [["Sb", "4a", 0, 0, 0], ["F", "4e", 0, 0.1543, 0.25], ["F", "8f", 0.0925, 0.314, 0.959], ["F", "8f", 0.1924, 0.1523, 0.6382]], "relaxed_in": "r²SCAN+rVV10", "starting_structure": "a calculated one from the Alexandria database"}, "values": {"filled_shells": {"Sb 5s": {"electrons_per_atom": 0.6, "centre_eV": -7.17, "lower_mark_eV": -7.9, "upper_mark_eV": -4.8}, "Sb 5p": {"electrons_per_atom": 0.8, "centre_eV": -3.82, "lower_mark_eV": -6.1, "upper_mark_eV": -1.8}, "F 2p": {"electrons_per_atom": 5.5, "centre_eV": -1.74, "lower_mark_eV": -4.5, "upper_mark_eV": -0.4}}, "shares_within_0.3_eV_of_the_valence_band_top_percent": {"F 2p": 100}, "shares_within_0.3_eV_of_the_conduction_band_bottom_percent": {"Sb 5s": 53, "F 2p": 37, "Sb 5p": 2, "the rest": 8}, "shares_of_the_highest_filled_state_percent": {"F 2p": 100}, "shares_of_the_lowest_empty_state_percent": {"Sb 5s": 55, "F 2p": 37, "the rest": 8}}, "ground_state": {"method": "r²SCAN+rVV10", "program": "our DFT code", "energy_above_hull_meV_per_atom": 0, "magnetic_order": "none"}, "notes_on_the_results": {"notes": ["The remaining notes are on the crystal's structure and ground state.", "The crystal's relaxation moved far from the starting structure."]}, "run_times": {"this_property": ["Our DFT code, r²SCAN+rVV10 single point with density of states (12 atoms, 7×7×7 k-mesh, 14×14×14 k-mesh for the density of states): 33 s on 16 vCPUs (AMD EPYC)."]}}